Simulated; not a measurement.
{"formula": "CaZnSiO4·H2O", "space_group": "Cc", "property": "orbital make-up of the electronic states", "method": {"name": "r²SCAN, with Löwdin's projections of the states", "program": "our DFT code", "known_error": "In our tests on 61 crystals, our DFT code and VASP agreed within 0.05 eV on a centre and 1 point on a share nine times in ten, but another choice of orbitals often changes a share by 10 to 60% of itself, and typically moves a centre by 0.1 eV, or by 0.3 for an early metal's d and 0.7 for a metal's p."}, "notes": ["Our DFT code projects the states on free atoms' orbitals, made orthogonal by Löwdin's method, and our own script averages over energy, so counts and shares are approximate.", "A shell's centre is the mean energy of the middle 80% of its filled states, over all its element's atoms, and its marks are the means around their 10% and 90% points. Its count includes its share of the bonds, so a formally empty shell has one too.", "What a shell has below the lowest energy that is counted, as in the 2s bands of N, O and F, is left out, so its count can be short.", "In our tests against measurement (in arXiv:1505.05245 and arXiv:2007.11150), r²SCAN put the d states of Zn and Cd 1.6 to 3.2 eV too high.", "Energies are from the valence-band top, and states are counted down to −12 eV, or −17 for Zn 3d. A shell may have gaps between its marks, so its centre is a mean and needn't be a level. Weight in a distant band can pull a mark far out, and the centre too.", "The shares of the highest filled and the lowest empty state are means over any states that are degenerate with them. Those within 0.3 eV can differ, since a flatter band nearby can outweigh that state.", "The empty d shell of Ca is projected on for the shares, and not for the counts.", "The d shell of Ca is wide enough to take in part of the neighbours' states, so its weight in the filled states can be too high.", "The remaining notes are on the crystal's structure and ground state.", "The gap in r²SCAN is typically 20 to 30% too narrow, by our tests."], "caution": "Some of these results are doubtful; see the notes after them.", "values": {"filled_shells": {"Zn 3d": {"electrons_per_atom": 9.9, "centre_eV": -3.94, "lower_mark_eV": -5.1, "upper_mark_eV": -1.7}, "H 1s": {"electrons_per_atom": 0.4, "centre_eV": -6.91, "lower_mark_eV": -7.5, "upper_mark_eV": -4.1}, "Si 3p": {"electrons_per_atom": 0.9, "centre_eV": -3.66, "lower_mark_eV": -5.3, "upper_mark_eV": -1.6}, "O 2p": {"electrons_per_atom": 5.2, "centre_eV": -2.52, "lower_mark_eV": -5.9, "upper_mark_eV": -0.4}}, "shares_within_0.3_eV_of_the_valence_band_top_percent": {"O 2p": 88, "Zn 3d": 9, "Ca 3d": 1, "the rest": 2}, "shares_within_0.3_eV_of_the_conduction_band_bottom_percent": {"O 2p": 7, "H 1s": 3, "Si 3p": 1, "Ca 3d": 1, "the rest": 88}, "shares_of_the_highest_filled_state_percent": {"O 2p": 86, "Zn 3d": 11, "Ca 3d": 1, "the rest": 1}, "shares_of_the_lowest_empty_state_percent": {"O 2p": 5, "H 1s": 4, "Si 3p": 1, "the rest": 90}}, "structure": {"cell": {"a": 5.111, "b": 15.859, "c": 5.413, "beta": 103.27}, "sites": [["Ca", "4a", 0, 0.0726, 0], ["Zn", "4a", 0.1545, 0.2495, 0.3603], ["H", "4a", 0.2994, 0.0826, 0.5793], ["H", "4a", 0.4717, 0.0125, 0.7533], ["Si", "4a", 0.1647, 0.3619, 0.8788], ["O", "4a", 0.2563, 0.4547, 0.8063], ["O", "4a", 0.2809, 0.3405, 0.1774], ["O", "4a", 0.293, 0.0418, 0.7153], ["O", "4a", 0.2911, 0.2927, 0.7068], ["O", "4a", 0.3365, 0.1438, 0.3112]], "relaxed_in": "r²SCAN", "starting_structure": "a measured one from the Crystallography Open Database"}, "ground_state": {"method": "r²SCAN", "program": "our DFT code", "energy_above_hull_meV_per_atom": 0, "magnetic_order": "none"}, "notes_on_the_results": {"notes": ["The rest of the states lies in shells that aren't named, such as most elements' outer s, or in no orbital, as between the atoms. At the conduction-band bottom it is so large that the named shells are a poor description. Most metals' empty p shells aren't projected on, so their neighbours' counts and shares take in part of that weight."]}, "run_times": {"this_property": ["Our DFT code, r²SCAN single point with density of states, 2 runs (20 atoms, 180 k-points, 1,584-point k-mesh for the density of states): 74 to 76 s each on 16 vCPUs (AMD EPYC).", "Of these, the runs added for the analysis of the shells (methods run: r²SCAN) used 20 vCPU-minutes.", "Of these, the runs added for the analysis of the band edges (methods run: r²SCAN) used 20 vCPU-minutes.", "A calculation may also rest on runs that weren't added for it."]}}